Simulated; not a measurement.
{"formula": "CeRhAs", "space_group": "Pnma", "property": "the elastic constants, and the bulk, shear and Young's moduli", "method": {"name": "small strains, starting from the crystal as relaxed in rVV10", "program": "VASP 6.6.1", "run_in": "rVV10", "as_run": ["VASP strained the relaxed crystal, in rVV10."], "in_general": "The cell is strained slightly along each independent direction, its atoms are relaxed, and the elastic constants are read from the stresses, in the ground state's own method and magnetic order. The moduli are Hill's means for a dense polycrystal at 0 K. They say how a perfect crystal gives at first, and nothing of when it yields or breaks. Our DFT code, VASP or ABINIT gives the forces and stresses, and our own scripts fit the constants to them. Outside our DFT code they also relax the atoms, and they correct VASP's stress for its cutoff."}, "notes": ["VASP strained the relaxed crystal, in rVV10."], "structure": {"cell": {"a": 7.654, "b": 4.425, "c": 7.402}, "sites": [["Ce", "4c", -0.0076, 0.25, 0.232], ["Rh", "4c", 0.251, 0.25, 0.5708], ["As", "4c", 0.2785, 0.25, 0.911]], "relaxed_in": "rVV10", "starting_structure": "a measured one from the Crystallography Open Database"}, "values": {"bulk_modulus_in_GPa": null, "shear_modulus_in_GPa": null, "Young's_modulus_in_GPa": null}, "notes_on_the_results": {"notes": ["Stiffness: no result. A strained cell's calculation didn't finish."]}, "run_times": {"this_calculation": ["The learned potential PET-OMat, finite-difference Hessian to precondition DFT's relaxation, 2 runs (12 atoms): 9 s each on 4 vCPUs (AMD EPYC).", "VASP, rVV10 relaxation in a fixed cell for the elastic constants (12 atoms, 832 k-points, 4 steps): 2.6 h on 16 vCPUs (AMD EPYC).", "VASP, rVV10 relaxation in a fixed cell for the elastic constants, unfinished (12 atoms, 832 k-points): 8.3 h on 16 vCPUs (Intel Xeon).", "Together these used 176 vCPU-hours."]}}